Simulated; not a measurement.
{"series": "Grain boundaries in Nb (bcc): the misorientation of the (113) twin, on other planes through [1-10]", "what_changes": "the plane's inclination to (113)", "about": "These values are gathered from the members' own records, and the series may have further members that aren't given here. A pair of members is compared in the methods that have both. The methods disagree on it if two put it in opposite orders, each by more than any stated margin, and it's otherwise too close to tell if one is within that margin. Signs are counted likewise. A percentage is null where the mean size is within the margin. Agreement between methods doesn't show that they're right.", "quantities": [{"quantity": "the boundary's energy, in J/m²", "methods_and_checks": ["DFT at 0 K in the DFT code, on the lowest form that a search with potentials found, but for any that was set aside. r²SCAN relaxed it, and PBEsol and RPBE are single points, scaled to their own bulk volumes. The parted faces keep the boundary's repeat, with no larger reconstruction, and may keep part of the boundary. This sort missed its lab check, of clean boundaries in metals. The median of three of our higher-energy boundaries stood for a polycrystal. The energies were measured hot, and ours are at 0 K. Works of separation are unchecked."], "members": [{"member": "0.0°, Σ11 (113)[1-10] symmetric tilt boundary", "r²SCAN": 1.134, "PBEsol": 1.176, "RPBE": 1.078}, {"member": "35.3°, Σ11 (554)/(-1-18)[1-10] asymmetric tilt boundary", "r²SCAN": 1.238, "PBEsol": 1.324, "RPBE": 1.196}, {"member": "90.0°, Σ11 (332)[1-10] symmetric tilt boundary", "r²SCAN": 1.083, "PBEsol": 1.176, "RPBE": 1.048}], "agreement": {"margin": 0.02, "all methods": {"on_each_member's_sign": {"agree": 3, "disagree": 0}, "on_each_pair's_order": {"agree": 2, "disagree": 0, "too_close_to_tell": 1}}, "PBEsol against r²SCAN": {"on_each_member's_sign": {"agree": 3, "disagree": 0}, "on_each_pair's_order": {"agree": 2, "disagree": 0, "too_close_to_tell": 1}, "mean_difference": 0.0737, "mean_absolute_difference_as_percent_of_the_mean_size": 6.4, "mean_absolute_difference_in_changes_between_members_as_percent_of_their_mean_size": 32.9}, "RPBE against r²SCAN": {"on_each_member's_sign": {"agree": 3, "disagree": 0}, "on_each_pair's_order": {"agree": 3, "disagree": 0}, "mean_difference": -0.0443, "mean_absolute_difference_as_percent_of_the_mean_size": 3.8, "mean_absolute_difference_in_changes_between_members_as_percent_of_their_mean_size": 13.5}}}, {"quantity": "the work of separation, in J/m²", "methods_and_checks": ["DFT at 0 K in the DFT code, on the lowest form that a search with potentials found, but for any that was set aside. r²SCAN relaxed it, and PBEsol and RPBE are single points, scaled to their own bulk volumes. The parted faces keep the boundary's repeat, with no larger reconstruction, and may keep part of the boundary. This sort missed its lab check, of clean boundaries in metals. The median of three of our higher-energy boundaries stood for a polycrystal. The energies were measured hot, and ours are at 0 K. Works of separation are unchecked."], "members": [{"member": "0.0°, Σ11 (113)[1-10] symmetric tilt boundary", "r²SCAN": 3.99, "PBEsol": 4.22, "RPBE": 3.41}, {"member": "35.3°, Σ11 (554)/(-1-18)[1-10] asymmetric tilt boundary", "r²SCAN": 3.82, "PBEsol": 4.01, "RPBE": 3.24}, {"member": "90.0°, Σ11 (332)[1-10] symmetric tilt boundary", "r²SCAN": 3.89, "PBEsol": 4.07, "RPBE": 3.32}], "agreement": {"margin": 0.04, "all methods": {"on_each_member's_sign": {"agree": 3, "disagree": 0}, "on_each_pair's_order": {"agree": 3, "disagree": 0}}, "PBEsol against r²SCAN": {"on_each_member's_sign": {"agree": 3, "disagree": 0}, "on_each_pair's_order": {"agree": 3, "disagree": 0}, "mean_difference": 0.2, "mean_absolute_difference_as_percent_of_the_mean_size": 5.1, "mean_absolute_difference_in_changes_between_members_as_percent_of_their_mean_size": 29.4}, "RPBE against r²SCAN": {"on_each_member's_sign": {"agree": 3, "disagree": 0}, "on_each_pair's_order": {"agree": 3, "disagree": 0}, "mean_difference": -0.577, "mean_absolute_difference_as_percent_of_the_mean_size": 14.8, "mean_absolute_difference_in_changes_between_members_as_percent_of_their_mean_size": 5.9}}}, {"quantity": "the excess volume, in Å³/Å²", "methods_and_checks": ["DFT at 0 K in the DFT code, on the lowest form that a search with potentials found, but for any that was set aside. r²SCAN relaxed it, and PBEsol and RPBE are single points, scaled to their own bulk volumes. The parted faces keep the boundary's repeat, with no larger reconstruction, and may keep part of the boundary. This sort missed its lab check, of clean boundaries in metals. The median of three of our higher-energy boundaries stood for a polycrystal. The energies were measured hot, and ours are at 0 K. Works of separation are unchecked."], "members": [{"member": "0.0°, Σ11 (113)[1-10] symmetric tilt boundary", "r²SCAN": 0.16}, {"member": "35.3°, Σ11 (554)/(-1-18)[1-10] asymmetric tilt boundary", "r²SCAN": 0.11}, {"member": "90.0°, Σ11 (332)[1-10] symmetric tilt boundary", "r²SCAN": 0.05}]}]}